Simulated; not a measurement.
{"formula": "Ba5Ta4O15", "space_group": "P-3m1", "property": "surface energy and band edges", "of": {"face": "(0 1 -1 1)", "terminations": ["BaO2, with O at 0.28 Å beneath it as cut", "O, with Ba at 0.12 Å beneath it as cut"]}, "method": {"name": "r²SCAN on a slab, with HSE06 for the band edges that are marked so", "program": "dft", "known_error": "In our tests on ten faces, ionisation energies were on average 0.4 eV off in HSE06 and 0.8 in r²SCAN, and up to 1.1 and 1.7 too low (MgO), and seven faces' affinities 0.3 and 0.4 eV off on average, and up to 0.9 and 1.2; the surface energy is untested."}, "notes": ["The band edges are the crystal's own, and leave out the face's states in the gap, which either side may hold.", "The cut breaks 26.8 Ba–O (2.68 to 3.30 Å) and 4.0 Ta–O (1.95 to 2.24 Å) bonds per nm², for the two new faces together.", "The slab's two sides differ, so its energy and stress are their means, and any pair of numbers is in the order of the terminations.", "The slab is bare and stoichiometric. A learned potential (PET-OMat) chose its cut and starting positions, from which r²SCAN relaxed it, with its middle held. A reconstruction may have been missed.", "The remaining notes are on the crystal's structure and ground state.", "In a wide-gap oxide of Ti, V, Nb, Ta, Mo or W, the gap in r²SCAN is typically 0 to 15% below the measured edge of absorption, by our tests.", "With spin–orbit coupling a gap in r²SCAN is usually too narrow, so it needn't be nearer the real one than the gap without."], "values": {"mean_surface_energy_J_per_m2": 1.06, "ionisation_energy_eV": [5.99, 3.73], "electron_affinity_eV": [2.37, 0.11], "ionisation_energy_hse06_eV": [6.64, 4.39], "electron_affinity_hse06_eV": [2.09, -0.16], "filled_surface_states_above_valence_top_eV": 0.78, "mean_tensile_surface_stress_averaged_over_directions_N_per_m": 1.4, "outer_atoms_move_out_from_slab_middle_A": [{"O": 0.05, "Ba": 0.16}, {"O": -0.23}]}, "structure": {"cell": {"a": 5.8, "c": 11.849}, "sites": [["Ba", "1a", 0, 0, 0], ["Ba", "2d", "1/3", "2/3", 0.2114], ["Ba", "2d", "1/3", "2/3", 0.5679], ["Ta", "2c", 0, 0, 0.3137], ["Ta", "2d", "1/3", "2/3", 0.8962], ["O", "3e", 0.5, 0, 0], ["O", "6i", 0.1633, 0.8367, 0.3859], ["O", "6i", 0.1689, 0.8311, 0.8093]], "relaxed_in": "r²SCAN", "starting_structure": "a measured one from the Crystallography Open Database", "slab": {"atoms": 120, "thickness_A": 23.1, "surface_cell": {"a": 5.8, "b": 13.19, "gamma": 102.7}}}, "ground_state": {"method": "r²SCAN", "program": "dft", "energy_above_hull_meV_per_atom": 0, "magnetic_order": "none"}, "notes_on_the_results": {"notes": ["The values leave out spin–orbit coupling, which takes the crystal's gap from 3.62 to 3.51 eV, and can move both band edges.", "Another cut of this face gives 1.0 J/m², as the mean of its two sides."]}, "run_times": {"this_property": ["The learned potential PET-OMat, first guess at the structure, which DFT may not use (24 atoms): 11 s on 4 vCPUs (AMD EPYC).", "The learned potential PET-OMat, screening and relaxations of candidate slabs, 3 runs (at most 128 atoms): from 86 s (1 face) to 6.7 min (13 faces) on 16 vCPUs, summing to 10 min.", "r²SCAN relaxation in a fixed cell (24 atoms, 9 k-points, cell with vacuum, 5 steps): 45 s on 4 vCPUs (AMD EPYC).", "r²SCAN relaxation in a fixed cell, 7 runs (cell with vacuum): from 45 s (48 atoms, 9 k-points, 5 steps) to 26 min (120 atoms, 9 k-points, 8 steps) on 16 vCPUs (AMD EPYC), summing to 77 min.", "r²SCAN single point, 6 runs: from 8 s (24 atoms, 9 k-points, cell with vacuum) to 37 s (48 atoms, 16 k-points, cell with vacuum) on 4 vCPUs (AMD EPYC), summing to 1.8 min.", "r²SCAN single point, 11 runs (cell with vacuum): from 25 s (72 atoms, 3 k-points) to 4.4 min (120 atoms, 8 k-points) on 16 vCPUs (AMD EPYC), summing to 23 min.", "r²SCAN single point with band energies, 4 runs (cell with vacuum): from 20 s (48 atoms, 16 k-points, bands at 12 k-points) to 14 min (120 atoms, 8 k-points, bands at 18 k-points) on 16 vCPUs (AMD EPYC), summing to 40 min.", "r²SCAN single point with band energies (24 atoms, 36 k-points, bands at 1 k-point): 11 s on 4 vCPUs (AMD EPYC).", "HSE06 single point with band energies (24 atoms, 36 k-points, bands at 1 k-point): 46 s on 16 vCPUs (AMD EPYC).", "HSE06 single point, 4 runs (cell with vacuum): from 48 s (24 atoms, 9 k-points) to 81 min (72 atoms, 6 k-points) on 16 vCPUs (AMD EPYC), summing to 1.9 h.", "Together these used 72 vCPU-hours.", "These runs were for 4 cuts of its faces together."]}}